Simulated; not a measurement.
{"formula": "SiO2", "space_group": "P2_1/c", "property": "spin–orbit splittings at the band edges", "method": {"name": "r²SCAN with spin–orbit coupling", "program": "dft", "known_error": "In our tests on 11 semiconductors with no atom heavier than tellurium, r²SCAN's split-off energies were typically 5% under the measured ones (in Carrier and Wei, arXiv:cond-mat/0403409), while its gaps are usually too narrow, and its spin splittings have had only one test against measurement (Sakano et al., arXiv:1205.3005)."}, "notes": ["The bands, and so the gap, were made self-consistent with spin–orbit coupling, with no atom moved.", "The crystal has an inversion, which with time reversal keeps every level twofold, so no band's spins are split.", "The remaining notes are on the crystal's structure and ground state.", "The gap in r²SCAN is typically 20 to 30% too narrow, by our tests."], "caution": "The crystal's structure or ground state is in some doubt; see the notes after the results.", "structure": {"cell": {"a": 8.53, "b": 4.936, "c": 9.801, "beta": 124.07}, "sites": [["Si", "4e", 0.1242, 0.1057, 0.2881], ["Si", "4e", 0.3739, 0.241, 0.6633], ["O", "4e", 0.0569, 0.7057, 0.7676], ["O", "4e", 0.1995, 0.1602, 0.172], ["O", "4e", 0.2951, 0.1618, 0.4761], ["O", "4e", 0.4732, 0.5193, 0.2806]], "relaxed_in": "r²SCAN", "starting_structure": "a calculated one from the Materials Project"}, "values": {"r²SCAN_gap_without_the_coupling_eV": 6.33, "r²SCAN_gap_with_the_coupling_eV": 6.33, "valence_top_at": "Γ", "conduction_bottom_at": "Γ", "valence_spin_splitting_meV": 0, "valence_spin_splitting_coefficient_α_eV_Å": 0, "conduction_spin_splitting_meV": 0, "conduction_spin_splitting_coefficient_α_eV_Å": 0}, "measured": ["Measured on SiO2 (phase not stated): band gap 9.0 eV (300 K).", "Measured on SiO2 (quartz, P3121): band gap 9.0 eV (approximate).", "Measured on SiO2 (amorphous, fused silica): band gap 9.0 eV (298 K)."], "ground_state": {"method": "r²SCAN", "program": "dft", "energy_above_hull_meV_per_atom": 8, "magnetic_order": "none"}, "notes_on_the_results": {"notes": ["Without the coupling, neither edge is a threefold level that lies clear of the other bands, so no split-off energy is given.", "The remaining notes are on the crystal's structure and ground state.", "The crystal lies 8 meV per atom above another structure of this formula, a measured one (COD 9005017) in space group P3_221."]}, "run_times": {"this_property": ["r²SCAN+SOC single point with band energies (24 atoms, 32 k-points, with a search for the band edges over many further k-points): 4.5 min on 16 vCPUs (AMD EPYC)."]}}